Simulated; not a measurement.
{"formula": "InGaSe2", "space_group": "I4/mcm", "property": "electric field gradients and quadrupole couplings", "method": {"name": "r²SCAN+rVV10", "program": "dft", "known_error": "In our tests on 74 crystals, 83 quadrupole couplings of various elements lay typically 10% from the measured ones, and within 25% four times in five, though small ones can be far off."}, "notes": ["The gradients are for atoms at rest. Vzz is the tensor's principal value of largest size. A coupling is the size of eQVzz/h, for the isotope's tabulated quadrupole moment Q (Stone, IAEA, INDC(NDS)-0833, 2021).", "Spin–orbit coupling is left out, which can move the gradients at and beside In. In our tests it moved some heavy elements' by next to nothing, and Bi's in Bi₂Se₃ by over half.", "The remaining notes are on the crystal's structure and ground state.", "A real form can lie above another if it is made at high pressure or temperature. DFT can also misrank two forms, as r²SCAN puts rutile above anatase, and hcp Co above bcc."], "caution": "Some of these results are doubtful; see the notes after them.", "structure": {"cell": {"a": 8.016, "c": 6.297}, "sites": [["In", "4a", 0, 0, 0.25], ["Ga", "4b", 0, 0.5, 0.25], ["Se", "8h", 0.1632, 0.6632, 0]], "relaxed_in": "r²SCAN+rVV10", "starting_structure": "a calculated one from the Materials Project"}, "values": {"sites": {"In": {"Vzz_1e21_V_per_m2": -3.29, "asymmetry": 0.0, "isotope": "115In", "quadrupole_coupling_size_MHz": 61.3, "highest_NQR_line_MHz": 10.2}, "Ga": {"Vzz_1e21_V_per_m2": -1.31, "asymmetry": 0.0, "Vzz_axis": "along c", "isotope": "69Ga", "quadrupole_coupling_size_MHz": 5.41, "highest_NQR_line_MHz": 2.7}, "Se": {"Vzz_1e21_V_per_m2": -15.9, "asymmetry": 0.66}}}, "ground_state": {"method": "r²SCAN+rVV10", "program": "dft", "energy_above_hull_meV_per_atom": 86, "magnetic_order": "none"}, "notes_on_the_results": {"notes": ["By Löwdin's projections, Ga's p orbital along the axis of Vzz holds 0.55 electrons, and the two across it 0.58 each on average. These counts move charge from anions to cations, so they compare only between sites with like neighbours, and to about 0.03 electron. In our tests an imbalance of under 0.2 electron followed the gradient poorly.", "At In and Se, a coarser mesh of k-points may change the gradient by up to a quarter, or by 0.04 × 10²¹ V/m² where it is small.", "The remaining notes are on the crystal's structure and ground state.", "Another structure of this formula, one from the Materials Project in space group I4/mcm too but with its atoms arranged differently, lies 47 meV per atom below the crystal.", "The ground state's bands, in r²SCAN+rVV10, touch or overlap only slightly, and that functional can close a real gap."]}, "run_times": {"this_property": ["r²SCAN+rVV10 single point with electric field gradients, 2 runs (8 atoms): 10 s (10×10×10 k-mesh) and 15 s (13×13×13 k-mesh) on 16 vCPUs (AMD EPYC).", "r²SCAN+rVV10 single point (8 atoms, 8×8×8 k-mesh): 26 s on 4 vCPUs (AMD EPYC).", "Together these used 8.4 vCPU-minutes."]}}